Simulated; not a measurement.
{"formula": "Li3Cr2PuSe6", "space_group": "C2/m", "property": "magnetic ordering temperature, exchange couplings and magnons", "method": {"name": "r²SCAN fit to collinear orders' energies, with a classical Monte Carlo", "program": "The DFT code and UppASD 6.0.2", "known_error": "On insulators in our tests, it came within a quarter of the measured ordering temperature for 8 of 17, and was mostly too high."}, "notes": ["The couplings are from the energies of collinear orders, with the relaxed crystal held. 22 runs were made, in cells of up to 24 atoms. The k-meshes have 45 to 100 points.", "The Curie–Weiss temperature is much rougher than an ordering temperature, and can have the wrong sign where couplings compete.", "For Cr, Mn, Fe and Ni, r²SCAN's couplings are about 1.2 to 2.2 times too strong (judging by Alaei et al., arXiv:2504.15764). Classical spins order too low, which partly hides that in the temperature.", "The remaining notes are on the crystal's structure and ground state.", "A partly filled 5f shell has several states in r²SCAN, and a calculation can end in one that is up to 0.1 eV per atom above the lowest, with another gap and another ranking of the magnetic orders.", "r²SCAN puts the filled 5f levels of plutonium too high and the empty ones too low, so the real gap may be much wider than r²SCAN's.", "With spin–orbit coupling a gap in r²SCAN is usually too narrow, so it needn't be nearer the real one than the gap without.", "r²SCAN can choose the wrong magnetic order, or give one to a crystal that really has none."], "caution": "Some of these results are doubtful; see the notes after them.", "structure": {"cell": {"a": 6.604, "b": 11.471, "c": 6.805, "beta": 109.05}, "sites": [["Li", "2a", 0, 0, 0], ["Li", "4g", 0, 0.3355, 0], ["Cr", "4h", 0, 0.1669, 0.5], ["Pu", "2d", 0, 0.5, 0.5], ["Se", "4i", 0.2147, 0, 0.7402], ["Se", "8j", 0.239, 0.183, 0.2652]], "relaxed_in": "r²SCAN", "starting_structure": "a calculated one from the Alexandria database"}, "values": {"curie_temperature_K": null}, "ground_state": {"method": "r²SCAN", "program": "dft", "energy_above_hull_meV_per_atom": 34, "magnetic_order": "ferromagnetic"}, "notes_on_the_results": {"notes": ["Because of the f moments of Pu, none of the figures below is given as a value.", "They are fitted to E = −Σ J e·e over pairs of unit vectors, so a positive J favours parallel spins. There are 14 couplings, out to 7.6 Å, which take in those of longer bonds. Of the couplings, 5 are too small to tell from none, and taken as none. The fit has no separate term for one bond within that reach, at 7.64 Å, so its coupling is either missing or taken in by others. The fit misses the energies by 0.50 meV per spin, where those energies span 46 meV per spin. So large a misfit could hide weak couplings that matter, so the results are rough. The spins are Cr 3.0 and Pu 5.0 μB, by the orders' net moments. Spin–orbit coupling is left out, and the functional describes the f moments of Pu badly, so what follows may be far from the truth.", "The chief couplings in meV, each with the first atom's number of such neighbours: Cr–Cr +11.4 (2 at 3.81 Å), +5.8 (1 at 3.83 Å), +1.6 (4 at 6.61 Å), +1.1 (2 at 6.61 Å), +4.2 (2 at 7.63 Å); Cr–Pu +10.3 (1 at 3.82 Å), +9.5 (2 at 3.82 Å), +0.38 (2 at 6.80 Å), +0.6 (2 at 7.63 Å).", "All of one atom's couplings add up to: Cr +76.7, Pu +62.5 meV.", "In the model this order is stable against every small turn, so no spiral, canting or other order lies lower.", "In a classical Monte Carlo (UppASD) it orders at 185 K, against 280 K in mean field. In one direction its order has next to no stiffness, since its layers or chains are hardly coupled or since couplings cancel, and a lone layer or chain of such spins never quite orders. So the Monte Carlo's figure is only an estimate: the temperature at which the order spreads across the finite sample that was simulated, or across one of its layers. Whether and where the real crystal orders would depend on its anisotropy and on quantum fluctuations, which are left out. The Curie–Weiss temperature is +242 K for these classical spins.", "Magnons, by UppASD's linear spin-wave theory without anisotropy: their band is 70 meV wide, and the stiffness D of ħω = Dq² is 78 meV Å², the geometric mean of three principal values that run from 11 to 240. That is an exchange stiffness A of 1.4 pJ/m.", "With the same couplings, quantum spins that all had one S would have mean-field and Curie–Weiss temperatures (S + 1)/S times as large as these classical ones. But the model's moments differ in size, and if the real spins do too, no such factor holds.", "The remaining notes are on the crystal's structure and ground state.", "The ground state's moments on plutonium are the spins alone, without the orbital moments that spin–orbit coupling brings. The real moments on plutonium, and their order, may be quite different, or they may vanish."]}, "run_times": {"this_property": ["r²SCAN single point, 22 runs (spin-polarised): from 20 s (12 atoms, 100 k-points) to 5.7 min (24 atoms, 48 k-points) on 16 vCPUs (AMD EPYC), summing to 40 min.", "UppASD, classical Heisenberg Monte Carlo temperature scan with the model's ground state and spin waves (3 spins and 25 couplings per cell, supercells of some thousands of spins): 20 s on 16 vCPUs (AMD EPYC).", "Together these used 11 vCPU-hours."]}}